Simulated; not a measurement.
{"formula": "Si2Se3S", "space_group": "Cm", "property": "point defect", "of": {"defect": "Fe on Si's site"}, "method": {"name": "r²SCAN+rVV10 supercell at one k-point, searched from several starting structures in PBEsol, corrected for its size, and set against HSE06's band edges", "program": "VASP 6.6.1, with our DFT code for the band edges and the permittivity, and pydefect 0.10.1 for the correction", "known_error": "Twenty-nine levels of Ti to Cu, nearly all in tetrahedral semiconductors, were 0.2 eV from measured ones on average, but both in gaps of over 3.5 eV were 0.8 too high; formation energies were 0.5 eV off for Schottky and Frenkel pairs, nearly all in halides, and a like calculation of neutral oxygen vacancies was 0.8 eV off."}, "notes": ["Charges from +2 to −4 were calculated, in a supercell of 48 atoms whose images lie 11.5 Å apart. There, at one mean-value k-point, away from Γ, VASP relaxed 42 defect structures with PBEsol, and then, with r²SCAN+rVV10, the best at each charge that the defect held. A relaxation stops, often at its first step in the second functional, once it is predicted to gain under 4 meV more in the first or 8 meV in the second, and that gain is counted. One that runs out of steps may have up to 50 meV left. The size correction (after Kumagai and Oba) uses a static permittivity of 4.0 to 8.8 by axis.", "The remaining notes are on the crystal's structure and ground state.", "The gap in r²SCAN+rVV10 is typically 20 to 30% too narrow, by our tests."], "caution": "Some of these results are doubtful; see the notes after them.", "structure": {"cell": {"a": 11.293, "b": 5.759, "c": 5.856, "beta": 121.02}, "sites": [["Si", "4b", 0, 0.2467, 0], ["Se", "2a", 0.1249, 0, 0.3472], ["Se", "2a", 0.3727, 0, 0.0863], ["Se", "2a", 0.6225, 0, 0.9012], ["S", "2a", 0.8865, 0, 0.6876]], "relaxed_in": "r²SCAN+rVV10", "starting_structure": "a calculated one from the Open Quantum Materials Database"}, "values": {"host_band_gap_eV": 2.89, "stable_charges": [1, 0, -1], "further_charges_may_be_stable": true, "transition_levels": [{"charges": "+1/0", "above_valence_band_eV": 0.13, "below_conduction_band_eV": 2.76}, {"charges": "0/-1", "above_valence_band_eV": 1.07, "below_conduction_band_eV": 1.82}], "formation_energy_with_fermi_level_at_valence_band_top_eV": {"+1": 1.06, "0": 1.2, "-1": 2.26, "-2": 5.33}, "formation_energy_with_fermi_level_in_mid_gap_eV": 0.82, "growth_for_these_energies": {"favours_the_defect": "most", "chemical_potentials_from_elements_at_0_K_eV": {"Fe": -0.67, "Si": -1.16}, "in_equilibrium_with": ["the phases into which the crystal would decompose, in its place", "solid SiSe₂ (structure by analogy)", "solid FeSe₂ from the Materials Project"]}, "unpaired_electrons": {"+1": 3, "0": 4, "-1": 5}, "capture_of_a_carrier": {"charge_before": 0, "captures": "electron", "zero_phonon_line_eV": 1.82, "relaxation_energy_eV": 0.43, "mean_phonon_energy_meV": 28, "huang_rhys_factor": 15.2, "classical_barrier_to_nonradiative_capture_eV": 1.13, "emission_peak_if_radiative_eV": 1.4, "emission_width_at_300_K_eV": 0.37}}, "ground_state": {"method": "r²SCAN+rVV10", "program": "our DFT code", "energy_above_hull_meV_per_atom": 17, "magnetic_order": "none"}, "notes_on_the_results": {"notes": ["Aligned by the mean electrostatic potential, HSE06's valence-band top lies 0.36 eV below r²SCAN+rVV10's, and its conduction-band bottom 0.28 eV above r²SCAN+rVV10's, whose gap is 2.25 eV with the supercell's settings. Unless it is said below, a deep level stays put while those edges move, so its depth changes by that edge's shift.", "At a charge of −1, with five unpaired electrons and 84% of the atoms' spin on one Fe, it has 1 S at 2.27 Å and 3 Se at 2.40 Å, where Si had 1 S at 2.14 Å and 3 Se at 2.28 Å. At a charge of 0, with four unpaired electrons and 89% of the atoms' spin on one Fe, it has 1 S at 2.21 Å and 3 Se at 2.33 Å, where Si had 1 S at 2.14 Å and 3 Se at 2.28 Å. At a charge of +1, with three unpaired electrons and 88% of the atoms' spin on one Fe, it has 1 S at 2.17 Å and 3 Se at 2.30 Å, where Si had 1 S at 2.14 Å and 3 Se at 2.28 Å.", "These energies put the crystal 17 meV per atom above its competing phases of other formulas, which is within the functional's error, so it is taken as level with them, which narrows the chemical potentials' range or fixes them.", "At a charge of 0 the defect can capture an electron from the conduction-band bottom, which frees 1.82 eV. The atoms then move, by 5.6 amu^½ Å in mass-weighted distance, and give 0.43 eV to phonons, so the emission peaks at 1.40 eV. Of that relaxation, 0.09 eV is the correction for the cell's size, mostly for the ions' polarisation beyond it. The motion and its forces are only those within the cell. By the forces that set off that motion, the phonons' mean energy is 28 meV, and so the Huang–Rhys factor is 15. That makes the band 0.26 eV wide at half its height in the cold, and 0.37 eV at 300 K. The two states' parabolas cross 1.1 eV up, which is the classical barrier to capture without light. Any error in HSE06's gap passes into these energies. Stiff modes rule the phonons' mean energy, so the Huang–Rhys factor is a lower bound. This isn't the light of a transition within Fe's own d or f shells, which wasn't calculated. In our tests in GaN, this method's emission peaks were 0.15 to 0.9 eV too low.", "At a charge of +2 and 0 at least one starting structure didn't settle, or rearranged the whole cell, and is left out. Where Fe has a partly filled d or f shell, its levels are less sure, since r²SCAN misplaces such a shell. At a charge of +2 a state with four unpaired electrons lay lowest in PBEsol, but had some of its charge in a band. So the one that was kept, with no unpaired electrons, may be an excited state, and that charge more stable than it seems.", "These numbers aren't settled, and are only for information. With the Fermi level at the valence-band top, the formation energy came out at 2.24 eV at a charge of +2.", "With the Fermi level less than 0.63 eV below the conduction-band bottom its energy is below zero, so it would form until it had pushed the Fermi level back.", "The level (+1/0) lies inside r²SCAN's own valence band, and would leave the gap if it moved with that edge to HSE06's. Only the nearest neighbours are listed, so longer bonds may be left out. HSE06 often makes so wide a gap too narrow, by a few tenths of an eV or, in the widest, by over 2 eV, so levels may lie further from one edge or both than is given, and one just inside the true gap may be missed. The edges' error also passes into the formation energies of charged states, and of those with a shallow or localised carrier."]}, "run_times": {"this_property": ["Our DFT code, r²SCAN single point, 2 runs (6 atoms): 9 s (60 k-points) and 13 s (245 k-points) on 4 vCPUs (AMD EPYC).", "Our DFT code, r²SCAN single point with band energies, 3 runs (6 atoms): from 8 s (60 k-points, bands at 15 k-points) to 16 s (60 k-points, bands at 118 k-points) on 4 vCPUs (AMD EPYC), summing to 36 s.", "Our DFT code, HSE06 single point with band energies (6 atoms, 60 k-points, bands at 3 k-points): 42 s on 16 vCPUs (AMD EPYC).", "Our DFT code, r²SCAN DFPT Γ-point phonons, permittivity and Born charges with their ground state (6 atoms, 120 k-points, further k-points of its own for the field's response): 22 s on 16 vCPUs (AMD EPYC).", "pydefect, finite-size charge corrections, 46 runs: 2 to 3 s each on 4 vCPUs, summing to 1.7 min.", "Its runs, timed or not, include those on the perfect crystal, and any on an element, but not those behind its hull of competing phases."]}}